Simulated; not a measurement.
{"formula": "Cr4O3F9", "space_group": "P1", "property": "relaxed structure and formation energy", "method": {"name": "r²SCAN+U (U = 1 eV on Cr)", "program": "dft", "known_error": "On oxides and halides with a U in our tests, it missed measured formation enthalpies by 0.03 eV per atom and volumes by 1% on average. Its competing phases and elements may have used any of our builds. Put on one zero, their energies agreed within 0.13 meV per atom in nine of ten, but about one magnetic run in fifty ended in another state."}, "notes": ["A learned potential took the relaxation's first steps, and DFT finished it. No distortion of lower symmetry was looked for, except any that an order of spins or orbitals brings, so the crystal may be unstable against one.", "The hull is built from a list of measured and predicted phases of these elements, in the same method. Most of those were relaxed by a learned potential and then loosely by DFT, which in a few left the potential's cell as it was.", "The energies of the metals with a U, and of O₂, F₂ and Cl₂, each have a shift that is fitted to measured formation enthalpies.", "In our tests on fluorides of Cr and Co, the method favoured the metal's higher valence by about 0.2 eV per metal atom, which bears on the energy above the hull.", "A label such as Cr1 counts that element's sites, in the structure's order.", "The formation energy is relative to Cr's fitted energy, O₂'s fitted energy and F₂'s fitted energy.", "Our list of phases has no other structure of this formula, so none was compared.", "In our tests on five chlorides and bromides, the gap in r²SCAN with a U was up to 1.5 eV too narrow. We have tested no fluoride, whose gap may be several eV too narrow.", "r²SCAN+U can choose the wrong magnetic order, or give one to a crystal that really has none."], "caution": "Some of these results are doubtful; see the notes after them.", "values": {"formation_energy_eV_per_atom": -2.588, "energy_above_hull_meV_per_atom": 86, "band_gap_eV": 0.54, "gap_is_direct": false, "least_direct_gap_eV": 0.58, "density_g_per_cm3": 3.92, "volume_Å3_per_atom": 11.31, "magnetic_order": "ferromagnetic", "kind_of_order_is_decided_in_this_method": false, "net_moment_μB_per_formula_unit": 9.0, "dimensions_of_bonding": 3, "is_polar": true, "nearest_neighbours_Å": {"Cr–O": 1.64, "Cr–F": 1.87}, "neighbours": {"Cr1": "2 O at 1.78 and 1.93 Å and 4 F (1 at 1.87, 1 at 1.92 and 2 at 1.93 Å) [CrO₂F₄ octahedron, angles 84 to 95°]", "Cr2": "2 O at 1.64 and 1.67 Å (107° apart) and 4 F at 1.89 to 2.04 Å [CrO₂F₄ octahedron, uneven bonds, angles 77 to 107°]", "Cr3 and Cr4": "1 O at 1.78 to 1.89 Å and 5 F at 1.90 to 1.95 Å [CrOF₅ octahedron, angles 86 to 95°]", "O1 and O3": "2 Cr (1 at 1.64 to 1.67 and 1 at 1.89 to 1.93 Å) (139 to 157° apart)", "O2": "2 Cr at 1.78 Å (140° apart)", "F1, F2, F3, F4, F5, F6, F7, F8 and F9": "2 Cr at 1.87 to 2.04 Å (137 to 147° apart)"}, "shortest_distances_of_other_pairs_Å": {"Cr–Cr": 3.33}, "lowest_mixture_of_other_formulas": [{"formula": "CrF3", "space_group": "R-3c", "share_of_atoms": 0.75, "formation_energy_eV_per_atom": -3.044, "structure_is_from": "the Materials Project"}, {"formula": "Cr5O12", "space_group": "Pbcn", "share_of_atoms": 0.212, "formation_energy_eV_per_atom": -1.84, "structure_is_from": "the Materials Project"}, {"formula": "O2", "share_of_atoms": 0.037}], "energy_above_that_mixture_meV_per_atom": 86}, "structure": {"cell": {"a": 4.86, "b": 5.187, "c": 8.553, "alpha": 73.17, "beta": 89.48, "gamma": 62.45}, "sites": [["Cr", "1a", 0, 0, 0], ["Cr", "1a", 0.2131, 0.509, 0.7342], ["Cr", "1a", 0.5196, 0.9968, 0.4984], ["Cr", "1a", 0.7719, 0.519, 0.2398], ["O", "1a", 0.0933, 0.2598, 0.8213], ["O", "1a", 0.9428, 0.7658, 0.1816], ["O", "1a", 0.9575, 0.7583, 0.565], ["F", "1a", 0.0191, 0.2515, 0.1231], ["F", "1a", 0.0733, 0.2557, 0.4341], ["F", "1a", 0.4466, 0.7455, 0.6878], ["F", "1a", 0.4489, 0.7519, 0.0546], ["F", "1a", 0.5005, 0.2601, 0.6214], ["F", "1a", 0.5115, 0.7518, 0.3715], ["F", "1a", 0.5718, 0.2722, 0.9274], ["F", "1a", 0.5745, 0.2591, 0.3079], ["F", "1a", 0.9927, 0.7615, 0.8672]], "relaxed_in": "r²SCAN+U (U = 1 eV on Cr)", "before_relaxation": {"source": "a calculated one from the Alexandria database", "space_group": "P1", "cell": {"a": 5.041, "b": 5.31, "c": 8.854, "alpha": 72.83, "beta": 89.58, "gamma": 61.83}, "sites": [["Cr", "1a", 0, 0, 0], ["Cr", "1a", 0.2256, 0.4993, 0.7457], ["Cr", "1a", 0.5277, 0.9815, 0.5082], ["Cr", "1a", 0.767, 0.5028, 0.2495], ["O", "1a", 0.0782, 0.2379, 0.8429], ["O", "1a", 0.9309, 0.7606, 0.1569], ["O", "1a", 0.9469, 0.7286, 0.5682], ["F", "1a", 0.0082, 0.2304, 0.1331], ["F", "1a", 0.0816, 0.2461, 0.4355], ["F", "1a", 0.4372, 0.7365, 0.6878], ["F", "1a", 0.4389, 0.7372, 0.0658], ["F", "1a", 0.499, 0.2361, 0.6337], ["F", "1a", 0.5206, 0.7483, 0.375], ["F", "1a", 0.5664, 0.2615, 0.9327], ["F", "1a", 0.5786, 0.249, 0.3216], ["F", "1a", 0.9959, 0.7656, 0.8667]]}}, "notes_on_the_results": {"notes": ["Through their 2 O and 4 F, Cr1 and Cr2 each share corners with 6 Cr (Cr–O/F–Cr 137 to 157°). Through their 1 O and 5 F, Cr3 and Cr4 each share corners with 6 Cr (Cr–O/F–Cr 137 to 142°).", "The magnetic order is undecided, since the lowest states are too close to rank with confidence.", "Occupations of the d shells' natural orbitals, out of 1 for each spin, with U = 1 eV on Cr: Cr1, majority 0.97, 0.92, 0.79, 0.36, 0.25 and minority 0.26, 0.20, 0.12 × 2, 0.09; Cr2, majority 0.96, 0.60, 0.53, 0.43, 0.32 and minority 0.35, 0.30, 0.25, 0.23, 0.16; Cr3, majority 0.97, 0.96, 0.92, 0.29, 0.25 and minority 0.22, 0.19, 0.09 × 2, 0.08; Cr4, majority 0.97, 0.96, 0.79, 0.33, 0.25 and minority 0.24, 0.20, 0.11 × 2, 0.09.", "The electrons with a U may settle in several states, and this is the lowest that a search found in this cell.", "The band gap is indirect, from the zone-boundary point k = (0, 0.5, 0) to Γ. Both edges of the gap belong to the majority spin. The least direct gap within one spin lies at the zone-boundary point k = (0, 0.5, 0). Here k is in the reciprocal axes of the conventional cell."]}, "run_times": {"relaxation_and_ground_state": ["The learned potential PET-OMat, first guess at the structure, which DFT may not use (16 atoms): 14 s on 4 vCPUs (AMD EPYC).", "r²SCAN+U single point, 47 runs (spin-polarised): from 13 s (16 atoms, 60 k-points) to 44 s (16 atoms, 256 k-points) on 16 vCPUs (AMD EPYC), summing to 21 min.", "r²SCAN+U single point, 3 runs (16 atoms, light settings): from 15 s (32 k-points, spin-polarised) to 43 s (108 k-points) on 4 vCPUs (AMD EPYC), summing to 77 s.", "r²SCAN+U search for the lowest filling of the orbitals, 2 runs (16 atoms, 18 k-points, spin-polarised, light settings): 18 to 28 s each on 4 vCPUs (AMD EPYC).", "r²SCAN+U relaxation, 5 runs (spin-polarised): from 48 s (16 atoms, 108 k-points, 9 steps) to 2.0 min (16 atoms, 224 k-points, 11 steps) on 16 vCPUs (AMD EPYC), summing to 7.0 min.", "r²SCAN+U single point with band energies, 2 runs (16 atoms, 224 k-points, spin-polarised): 33 s (bands at 44 k-points) and 66 s (bands at 359 k-points) on 16 vCPUs (AMD EPYC).", "Together these used 8.0 vCPU-hours."]}}